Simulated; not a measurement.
{"formula": "Sr3Rh2Sb3", "space_group": "Cmcm", "property": "relaxed structure and formation energy", "method": {"name": "r²SCAN+rVV10", "program": "dft"}, "notes": ["A learned potential took the relaxation's first steps, and DFT finished it. No distortion of lower symmetry was looked for, except any that an order of spins or orbitals brings, so the crystal may be unstable against one.", "The values with spin–orbit coupling rest on a further run, with no atom moved. All the others leave it out.", "The hull is built from a list of measured and predicted phases of these elements, in the same method. Most of those were relaxed by a learned potential and then loosely by DFT, which in a few left the potential's cell as it was.", "In our tests the cohesive energies of 22 transition metals missed by 0.4 eV per atom on average, and a compound carries its elements' errors in proportion.", "The states at the Fermi level are averaged over about 0.1 eV.", "A label such as Sr1 counts that element's sites, in the structure's order.", "The formation energy is relative to fcc Sr (ferromagnetic in r²SCAN+rVV10, unlike the real metal; the moments lower that metal by about 8 meV per Sr atom), fcc Rh and rhombohedral Sb.", "Our list of phases has no other structure of this formula, so none was compared."], "structure": {"cell": {"a": 4.63, "b": 11.631, "c": 15.623}, "sites": [["Sr", "4c", 0, 0.1382, 0.25], ["Sr", "8f", 0, 0.4241, 0.1091], ["Rh", "8f", 0, 0.2886, 0.5987], ["Sb", "4c", 0, 0.8351, 0.25], ["Sb", "8f", 0, 0.1423, 0.0369]], "relaxed_in": "r²SCAN+rVV10", "before_relaxation": {"source": "a calculated one from the Alexandria database", "space_group": "Cmcm", "cell": {"a": 4.668, "b": 11.744, "c": 15.8}, "sites": [["Sr", "4c", 0, 0.138, 0.25], ["Sr", "8f", 0, 0.4238, 0.1092], ["Rh", "8f", 0, 0.2887, 0.5997], ["Sb", "4c", 0, 0.8344, 0.25], ["Sb", "8f", 0, 0.1432, 0.0363]]}}, "values": {"formation_energy_eV_per_atom": -0.914, "energy_above_hull_meV_per_atom": 50, "cohesive_energy_eV_per_atom": 4.15, "band_gap_eV": 0.0, "states_at_fermi_level_per_eV_per_atom": 0.58, "unenhanced_sommerfeld_coefficient_mJ_per_K2_per_mol_of_atoms": 1.37, "density_g_per_cm3": 6.58, "volume_Å3_per_atom": 26.29, "magnetic_order": "none", "formation_energy_with_spin_orbit_eV_per_atom": -0.913, "band_gap_with_spin_orbit_eV": 0.0, "states_at_fermi_level_with_spin_orbit_per_eV_per_atom": 0.59, "dimensions_of_bonding": 3, "is_polar": false, "nearest_neighbours_Å": {"Rh–Sb": 2.63, "Sr–Sb": 3.26}, "neighbours": {"Sr1": "5 Sb (2 at 3.26, 2 at 3.33 and 1 at 3.53 Å), 4 Rh at 3.42 Å and 6 Sr (2 at 3.99 and 4 at 4.05 Å)", "Sr2": "7 Sb at 3.34 to 3.62 Å, 4 Rh (1 at 3.35, 2 at 3.39 and 1 at 3.61 Å) and 4 Sr (1 at 3.84, 1 at 3.99 and 2 at 4.05 Å)", "Rh": "4 Sb (2 at 2.63, 1 at 2.72 and 1 at 2.77 Å) and 6 Sr at 3.35 to 3.61 Å", "Sb1": "2 Rh at 2.77 Å (117° apart) and 7 Sr (2 at 3.26, 4 at 3.36 and 1 at 3.53 Å)", "Sb2": "3 Rh (2 at 2.63 and 1 at 2.72 Å), 6 Sr at 3.33 to 3.62 Å and 3 Sb (1 at 3.51 and 2 at 3.60 Å)"}, "shortest_distances_of_other_pairs_Å": {"Rh–Rh": 3.96}, "lowest_mixture_of_other_formulas": [{"formula": "Sr4Sb3", "space_group": "Pbam", "share_of_atoms": 0.471, "formation_energy_eV_per_atom": -1.261, "structure_is_from": "OQMD"}, {"formula": "SrRh3Sb2", "space_group": "C2/m", "share_of_atoms": 0.462, "formation_energy_eV_per_atom": -0.669, "structure_is_from": "Alexandria"}, {"formula": "Sr3Rh2Sb2", "space_group": "Pbcm", "share_of_atoms": 0.067, "formation_energy_eV_per_atom": -0.915, "structure_is_from": "Alexandria"}], "energy_above_that_mixture_meV_per_atom": 50}, "notes_on_the_results": {"notes": ["The relaxed crystal is itself among the listed phases, one from Alexandria.", "No lower state came from starting with parallel or opposed spins."], "on_the_method": {"known_error": "On compounds with a large volume per atom in our tests, it missed measured formation enthalpies by 0.06 eV per atom and volumes by 1.7% on average. Its competing phases and elements may have used any of our builds. Put on one zero, their energies agreed within 0.13 meV per atom in nine of ten, but about one magnetic run in fifty ended in another state."}}, "run_times": {"relaxation_and_ground_state": ["The learned potential PET-MAD, first guess at the structure, which DFT may not use (16 atoms): 13 s on 4 vCPUs (Intel Xeon).", "r²SCAN+rVV10 single point (16 atoms, 24 k-points, spin-polarised): 30 s on 4 vCPUs (AMD EPYC).", "r²SCAN+rVV10 single point, 9 runs: from 16 s (16 atoms, 96 k-points, spin-polarised, light settings) to 35 s (32 atoms, 48 k-points, spin-polarised, light settings) on 16 vCPUs, summing to 3.3 min.", "r²SCAN+rVV10 relaxation (16 atoms, 96 k-points, 5 steps): 18 s on 16 vCPUs (AMD EPYC).", "r²SCAN+rVV10 single point with band energies (16 atoms, 120 k-points, bands at 112 k-points): 25 s on 16 vCPUs (AMD EPYC).", "r²SCAN+rVV10 single point with density of states (16 atoms, 54 k-points, 432-point k-mesh for the density of states): 25 s on 16 vCPUs (Intel Xeon).", "r²SCAN+rVV10+SOC single point with density of states (16 atoms, 54 k-points, 432-point k-mesh for the density of states): 77 s on 16 vCPUs (AMD EPYC).", "Together these used 94 vCPU-minutes."]}}